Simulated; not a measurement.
{"formula": "Sc2CoAgC", "space_group": "P4/mmm", "property": "orbital make-up of the electronic states", "method": {"name": "r²SCAN, with Löwdin's projections of the states", "program": "our DFT code", "known_error": "In our tests on 61 crystals, our DFT code and VASP agreed within 0.05 eV on a centre and 1 point on a share nine times in ten, but another choice of orbitals often changes a share by 10 to 60% of itself, and typically moves a centre by 0.1 eV, or by 0.3 for an early metal's d and 0.7 for a metal's p."}, "notes": ["Our DFT code projects the states on free atoms' orbitals, made orthogonal by Löwdin's method, and our own script averages over energy, so counts and shares are approximate.", "A shell's centre is the mean energy of the middle 80% of its filled states, over all its element's atoms, and its marks are the means around their 10% and 90% points. Its count includes its share of the bonds, so a formally empty shell has one too.", "Energies are from the Fermi level, and states are counted down to −12 eV, or −17 for Sc 3d and C 2p. A shell may have gaps between its marks, so its centre is a mean and needn't be a level. Weight in a distant band can pull a mark far out, and the centre too.", "Densities of states are of both spins, and are converged to about 5%, except beside narrow peaks and in dips. Those at the Fermi level are averaged over about 0.1 eV, so beside a steep edge they take in its tail.", "The rest of the states lies in shells that aren't named, such as most elements' outer s, or in no orbital, as between the atoms. Most metals' empty p shells aren't projected on, so their neighbours' counts and shares take in part of that weight.", "The d shell of Sc is wide enough to take in part of the neighbours' states, so its weight in the filled states and at the Fermi level can be too high.", "The remaining notes are on the crystal's structure and ground state.", "r²SCAN puts the magnetic metals Cr, Fe and Co too low in energy beside many of their compounds, so one that has been made can seem unstable, most of all where that element is among its competing phases.", "r²SCAN can give a metal moments that are too large, or that the real one lacks, and can choose the wrong order."], "values": {"filled_shells": {"Sc 3d": {"electrons_per_atom": 1.8, "centre_eV": -2.31, "lower_mark_eV": -6.3, "upper_mark_eV": -0.4}, "Co 3d": {"electrons_per_atom": 7.7, "centre_eV": -2.35, "lower_mark_eV": -4.7, "upper_mark_eV": -1.0}, "Ag 4d": {"electrons_per_atom": 9.7, "centre_eV": -5.32, "lower_mark_eV": -5.7, "upper_mark_eV": -4.7}, "C 2p": {"electrons_per_atom": 3.5, "centre_eV": -3.8, "lower_mark_eV": -5.7, "upper_mark_eV": -1.6}}, "states_at_the_fermi_level_per_eV_per_atom": 0.35, "mean_states_per_eV_per_atom_in_ranges_from_the_fermi_level": {"−1.5 to 0 eV": 0.64, "−0.3 to 0 eV": 0.46, "0 to 0.3 eV": 0.31, "0 to 1.5 eV": 0.75}, "shares_at_the_fermi_level_percent": {"Sc 3d": 44, "Co 3d": 24, "C 2p": 5, "Ag 4d": 2, "the rest": 24}, "states_at_the_fermi_level_per_eV_per_atom_of_its_element": {"Sc 3d": 0.39, "Co 3d": 0.42, "Ag 4d": 0.036, "C 2p": 0.091}}, "structure": {"cell": {"a": 4.618, "c": 3.61}, "sites": [["Sc", "2e", 0, 0.5, 0.5], ["Co", "1a", 0, 0, 0], ["Ag", "1c", 0.5, 0.5, 0], ["C", "1b", 0, 0, 0.5]], "relaxed_in": "r²SCAN", "starting_structure": "a calculated one from the Open Quantum Materials Database"}, "ground_state": {"method": "r²SCAN", "program": "our DFT code", "energy_above_hull_meV_per_atom": 16, "magnetic_order": "antiferromagnetic"}, "notes_on_the_results": {"notes": ["Within 1.5 eV of the Fermi level the density of states, per eV and atom and averaged over about 0.1 eV, is highest (1.41) at −1.40 eV. It stays above half of that from −1.63 to −1.27 eV, which reaches beyond those 1.5 eV. Within 1.5 eV of the Fermi level it is lowest (0.29) at +0.10 eV."]}, "run_times": {"this_property": ["Our DFT code, r²SCAN single point with density of states (10 atoms, 320 k-points, 1,764-point k-mesh for the density of states, spin-polarised): 24 s on 16 vCPUs (AMD EPYC)."]}}